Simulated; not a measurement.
{"formula": "CeO2", "space_group": "Fm-3m", "property": "a dopant's or impurity's charge states, levels and formation energy", "of": {"defect": "P on O's site"}, "series": ["Guests on O's site in CeO2 (Fm-3m)", "P on O's site in different crystals"], "results": {"r²SCAN": {"method": {"name": "r²SCAN supercell at one k-point, searched from several starting structures in PBEsol, corrected for its size, and set against HSE06's band edges, with the energies of the states that are stable or nearly so from a larger supercell of 117 atoms", "program": "VASP 6.6.1 for the supercells and the alignment of the band edges, and our DFT code for the host's permittivities, gap in HSE06 and competing phases, with our own scripts for the search, the relaxations and the size correction", "known_error": "As it's run here, 23 levels of single acceptors were 0.20 eV from measured ones on average, or 48% of their mean depth, and mostly too deep. It gave no value for 1 more, which may be the harder ones. The tests of the method as it's run here weren't blind: the calculation, and our rules for which values count, were refined after results on those cases had been seen, though nothing was fitted to them. With earlier builds and no larger supercell, a blind test missed our pass mark on 15 acceptors, whose depths were 0.20 eV from measured ones on average (75% of the mean depth), and mostly too large. Formation energies were checked only for 8 interstitial 3d metals in Si, and were 0.43 eV (16%) from measured ones on average, and mostly too low.", "formation_energies": "They are VASP's, all lowered by 0.38 eV, which is our DFT code's difference from it on single points at a charge of +7, each with its own elements. That is because VASP's PAW files here are lighter. The codes' difference can change with the guest's valence and bonds, so at another charge most of that shift may not apply."}, "values": {"host_band_gap_in_HSE06_eV": 3.63, "stable_charges": [7, 5, 3, -1], "further_charges_may_be_stable": true, "transition_levels": [{"charges": "+7/+5", "above_valence_band_eV": 2.51, "below_conduction_band_eV": 1.12}, {"charges": "+5/+3", "above_valence_band_eV": 2.81, "below_conduction_band_eV": 0.81}, {"charges": "+3/-1", "above_valence_band_eV": 2.85, "below_conduction_band_eV": 0.78}], "formation_energy_with_fermi_level_at_valence_band_top_eV": {"+7": -13.74, "+5": -8.72, "+4": -5.17, "+3": -3.1, "-1": 8.29}, "formation_energy_with_fermi_level_in_mid_gap_eV": -1.05, "growth_for_these_energies": {"favours_the_defect": "most", "chemical_potentials_from_elements_at_0_K_eV": {"P": -1.75, "O": -3.28}, "in_equilibrium_with": ["solid CePO₄ from the Materials Project", "solid Ce₁₁O₂₀ from the Materials Project"]}}, "bader_charges": {"method": "Bader's partition of r²SCAN's density in our DFT code, on VASP's structures and spins, in units of e. They are usually much smaller than formal charges.", "by_the_cell's_charge": {"+7": {"guest": 3.87, "nearest_neighbours": [{"element": "O", "count": 4, "mean_charge": -1.49}]}, "+5": {"guest": 2.43, "nearest_neighbours": [{"element": "O", "count": 3, "mean_charge": -1.45}]}, "+3": {"guest": 1.44, "nearest_neighbours": [{"element": "O", "count": 2, "mean_charge": -1.44}]}, "−1": {"guest": -0.78, "nearest_neighbours": [{"element": "Ce", "count": 4, "mean_charge": 2.22, "in_the_perfect_crystal": 2.41}, {"element": "O", "count": 6}]}}}, "second_code": {"method": "Our DFT code repeated the stable states in r²SCAN as single points on VASP's structures and spins, with its own PAW files and its own energies of the elements. It then searched each for a lower electronic state, with the spin free and the atoms held. The structures, the band edges, any change in a larger supercell and any hydrogen-like estimate are taken from the first calculation, so those aren't checked.", "levels_above_valence_band": {"(+5/+3)": {"VASP_eV": 2.81, "dft_eV": 2.87}, "(+3/−1)": {"VASP_eV": 2.85, "dft_eV": 2.87, "difference_as_percent_of_the_gap": 0.6}}, "formation_energy_from_the_elements_in_mid_gap": {"dft_eV": 0.48, "difference_as_percent": -44.2}, "search_by_charge": {"+7": "It found no state more than 0.05 eV lower.", "+5": "It found no state more than 0.05 eV lower.", "+3": "It found no state more than 0.05 eV lower.", "−1": "It found no state more than 0.05 eV lower."}}}, "HSE06": {"method": {"name": "HSE06 supercell at one k-point, with the atoms relaxed from where r²SCAN left them after a search in PBEsol, and corrected for its size, with r²SCAN's changes of energy in a larger supercell of 117 atoms", "program": "Our DFT code, after the semilocal runs in VASP 6.6.1, with our own scripts for the search, the relaxations and the size correction", "known_error": "As it's run here, 22 levels of single acceptors were 0.12 eV from measured ones on average, or 29% of their mean depth. It gave no value for 2 more, which may be the harder ones. The tests of the method as it's run here weren't blind: the calculation, and our rules for which values count, were refined after results on those cases had been seen, though nothing was fitted to them."}, "values": {"host_band_gap_eV": 3.63, "stable_charges": null, "transition_levels": [{"charges": "+7/+5", "above_valence_band_eV": null, "below_conduction_band_eV": null}, {"charges": "+5/-1", "above_valence_band_eV": null, "below_conduction_band_eV": null}]}}, "DD-RSH-CAM": {"method": {"name": "DD-RSH-CAM supercell at one k-point, with the atoms relaxed from where r²SCAN left them after a search in PBEsol, and corrected for its size, with r²SCAN's changes of energy in a larger supercell of 117 atoms", "program": "Our DFT code, after the semilocal runs in VASP 6.6.1, with our own scripts for the search, the relaxations and the size correction", "known_error": "As it's run here, 20 levels of single acceptors were 0.53 eV from measured ones on average, or 122% of their mean depth, and mostly too deep. We count that as a miss. It gave no value for 4 more, which may be the harder ones. The tests of the method as it's run here weren't blind: the calculation, and our rules for which values count, were refined after results on those cases had been seen, though nothing was fitted to them."}, "values": {"host_band_gap_eV": 5.13, "stable_charges": null, "transition_levels": [{"charges": "+7/+5", "above_valence_band_eV": null, "below_conduction_band_eV": null}, {"charges": "+5/-1", "above_valence_band_eV": 3.6, "below_conduction_band_eV": 1.54}]}}}, "formation_energy_from_the_elements_in_mid_gap": {"about": "The guest comes from its element at 0 K, and any atom that it replaces returns to its own, so no compound limits their chemical potentials. The Fermi level is in the middle of HSE06's gap, and each method has its own lowest charge there. The elements have r²SCAN's structures and magnetic orders in each method, but for weak moments and moves worth under 0.05 eV, and any change that r²SCAN found in a larger supercell is added in each. Unless it's noted otherwise, the r²SCAN and rev-vdW-DF2 values are VASP's, shifted by our DFT code's difference from it on single points in r²SCAN. The HSE06 value comes from the same code and supercells as its levels, with no dispersion forces. The rev-vdW-DF2 value comes from single points in VASP on r²SCAN's structures and spins, at each charge within 0.5 eV of the lowest in r²SCAN. HSE06's and rev-vdW-DF2's formation energies haven't been checked against measurements. The shift of VASP's values is 0.38 eV downwards.", "r²SCAN": {"program": "VASP, shifted towards our DFT code", "charge": 7, "energy_eV": 0.48}, "HSE06": {"program": "our DFT code", "charge": 7, "energy_eV": -1.7, "by_charge_with_fermi_level_at_valence_band_top_eV": {"+7": -14.4}}, "rev-vdW-DF2": {"program": "VASP, shifted towards our DFT code", "charge": 7, "energy_eV": 2.06}, "agreement": {"on_the_sign": "they disagree", "spread_eV": 3.76, "spread_as_percent_of_the_mean_size": 266}}, "explaining_quantities": {"about": "These are for the first supercell, and the charges that came out stable, except those whose energy is only an estimate. Each functional relaxes from the last one's structure, and stops once it's predicted to gain under 8 meV more (16 in r²SCAN, after its first step), so distances may be a few hundredths of an Å off its own minimum, or still the last one's. One k-point can split bonds that should be equal, by as much as 6% for a soft centre in a narrow gap, and so a splitting of that size doesn't show a real distortion. A guest's move off its site may be false too. Orbitals are Kohn–Sham ones at the supercell's one k-point, which misses the band edges, and count from that functional's own valence-band top with no correction for the cell's charge, so they aren't transition levels. The nearest atoms needn't all be bonded.", "host_band_edges_on_r²SCAN's_structure_with_the_mean_potentials_aligned": {"r²SCAN": {"valence_band_top_eV": 0.0, "conduction_band_bottom_eV": 2.16}, "HSE06": {"valence_band_top_eV": -0.56, "conduction_band_bottom_eV": 3.07}}, "host_static_permittivity_in_r²SCAN_principal_values": [28.2, 28.2, 28.2], "r²SCAN": {"moments_and_shares": "within VASP's atomic spheres", "nearest_atoms_of_the_replaced_atom_Å": {"Ce": [2.35, 2.35, 2.35, 2.35], "O": [2.72, 2.72, 2.72, 2.72, 2.72, 2.72]}, "by_charge": {"+7": {"nearest_atoms_Å": {"O": [1.54, 1.55, 2.97, 3.0], "Ce": [2.72, 2.95, 2.99, 3.28]}, "guest_off_its_site_Å": 1.61, "largest_move_of_a_host_atom_Å": 1.18, "the_cell's_moment_μB": 0, "highest_filled_orbital": {"eV": -0.11, "percent_on_the_guest": 0}, "lowest_empty_orbital": {"eV": 2.14, "percent_on_the_guest": 0}}, "+5": {"nearest_atoms_Å": {"O": [2.96, 3.02, 3.11], "Ce": [2.62, 2.8, 2.82, 2.86]}, "guest_off_its_site_Å": 0.49, "largest_move_of_a_host_atom_Å": 0.93, "the_cell's_moment_μB": 0, "highest_filled_orbital": {"eV": 0.29, "percent_on_the_guest": 14}, "lowest_empty_orbital": {"eV": 2.18, "percent_on_the_guest": 0}}, "+3": {"nearest_atoms_Å": {"O": [1.61, 2.86, 2.91, 2.99, 3.08], "Ce": [2.51, 2.73, 2.77, 2.96]}, "guest_off_its_site_Å": 0.59, "largest_move_of_a_host_atom_Å": 0.8, "the_cell's_moment_μB": 0, "highest_filled_orbital": {"eV": 1.63, "percent_on_the_guest": 18}, "lowest_empty_orbital": {"eV": 2.21, "percent_on_the_guest": 0}}, "-1": {"nearest_atoms_Å": {"Ce": [2.56, 2.56, 2.56, 2.56], "O": [2.81, 2.81, 2.83, 2.83, 2.83, 2.83]}, "guest_off_its_site_Å": 0.0, "largest_move_of_a_host_atom_Å": 0.21, "the_cell's_moment_μB": 0, "highest_filled_orbital": {"eV": 1.35, "percent_on_the_guest": 27}, "lowest_empty_orbital": {"eV": 2.28, "percent_on_the_guest": 0}}}}, "HSE06": {"moments_and_shares": "Hirshfeld's and Voronoi's, in our DFT code", "nearest_atoms_of_the_replaced_atom_Å": {"Ce": [2.35, 2.35, 2.35, 2.35], "O": [2.72, 2.72, 2.72, 2.72, 2.72, 2.72]}, "by_charge": {"+7": {"is_settled": false, "nearest_atoms_Å": {"O": [1.54, 1.54, 2.96, 2.98], "Ce": [2.73, 2.95, 2.98, 3.29]}, "guest_off_its_site_Å": 1.61, "largest_move_of_a_host_atom_Å": 1.19, "the_cell's_moment_μB": 0, "highest_filled_orbital": {"eV": -0.12, "percent_on_the_guest": 0}, "lowest_empty_orbital": {"eV": 3.75, "percent_on_the_guest": 0}}, "+5": {"is_settled": false, "nearest_atoms_Å": {"O": [2.96, 3.02, 3.12], "Ce": [2.63, 2.79, 2.82, 2.87]}, "guest_off_its_site_Å": 0.45, "largest_move_of_a_host_atom_Å": 0.97, "the_cell's_moment_μB": 0, "highest_filled_orbital": {"eV": 0.54, "percent_on_the_guest": 26}, "lowest_empty_orbital": {"eV": 3.75, "percent_on_the_guest": 0}}, "-1": {"is_settled": false, "nearest_atoms_Å": {"Ce": [2.56, 2.56, 2.56, 2.56], "O": [2.84, 2.84, 2.87, 2.88, 2.88, 2.87]}, "guest_off_its_site_Å": 0.0, "largest_move_of_a_host_atom_Å": 0.21, "the_cell's_moment_μB": 0, "highest_filled_orbital": {"eV": 1.68}, "lowest_empty_orbital": {"eV": 3.77, "percent_on_the_guest": 0}}}}, "DD-RSH-CAM": {"moments_and_shares": "Hirshfeld's and Voronoi's, in our DFT code", "nearest_atoms_of_the_replaced_atom_Å": {"Ce": [2.35, 2.35, 2.35, 2.35], "O": [2.72, 2.72, 2.72, 2.72, 2.72, 2.72]}, "by_charge": {"+7": {"is_settled": false, "nearest_atoms_Å": {"O": [2.94, 2.97], "Ce": [2.73, 2.95, 2.97, 3.29]}, "guest_off_its_site_Å": 1.62, "largest_move_of_a_host_atom_Å": 1.17, "the_cell's_moment_μB": 0, "highest_filled_orbital": {"eV": -0.16, "percent_on_the_guest": 0}, "lowest_empty_orbital": {"eV": 5.23, "percent_on_the_guest": 0}}, "+5": {"is_settled": false, "nearest_atoms_Å": {"O": [2.96, 3.03, 3.12], "Ce": [2.63, 2.79, 2.82, 2.87]}, "guest_off_its_site_Å": 0.43, "largest_move_of_a_host_atom_Å": 1.01, "the_cell's_moment_μB": 0, "highest_filled_orbital": {"eV": 0.72, "percent_on_the_guest": 31}, "lowest_empty_orbital": {"eV": 5.24, "percent_on_the_guest": 0}}, "-1": {"is_settled": false, "nearest_atoms_Å": {"Ce": [2.56, 2.56, 2.56, 2.56], "O": [2.87, 2.87, 2.91, 2.91, 2.91, 2.91]}, "guest_off_its_site_Å": 0.0, "largest_move_of_a_host_atom_Å": 0.21, "the_cell's_moment_μB": 0, "highest_filled_orbital": {"eV": 2.0, "percent_on_the_guest": 49}, "lowest_empty_orbital": {"eV": 5.23, "percent_on_the_guest": 0}}}}}, "structure": {"host": {"relaxed_in": "r²SCAN", "relaxed_by": "our DFT code", "cell": {"a": 5.438}, "sites": [["Ce", "4a", 0, 0, 0], ["O", "8c", 0.25, 0.25, 0.25]], "starting_structure": "a measured one from the Crystallography Open Database"}, "defect_in_r²SCAN": {"supercell_vectors_Å": [[-2.719, 5.438, 8.156], [8.156, 5.438, 2.719], [-8.156, 5.438, -2.719]], "the_16_nearest_atoms_from_the_guest_by_charge_Å": {"+7": [["O", -0.56, 1.3, -0.58], ["O", 1.13, -0.1, 1.03], ["O", 0.51, -0.81, -1.21], ["O", -1.16, -0.75, 0.68], ["Ce", 0.32, -2.68, 0.27], ["Ce", -2.76, 0.98, 0.37], ["O", -1.18, 2.09, 1.75], ["Ce", 0.39, 0.98, -2.8], ["O", 1.77, 2.09, -1.21], ["Ce", 0.28, 1.01, 3.1], ["O", 1.68, 2.31, 1.66], ["Ce", 3.13, 1.07, 0.28], ["Ce", 0.35, 3.59, 0.31], ["O", -3.61, -0.49, -1.15], ["O", -1.09, -3.52, -1.14], ["O", -1.06, -0.49, -3.73]], "+5": [["O", -1.57, 0.19, 0.21], ["O", 0.21, -1.56, 0.23], ["O", 0.21, 0.16, -1.58], ["Ce", -1.51, -1.57, -1.45], ["Ce", 1.82, 1.86, -1.04], ["Ce", -1.05, 1.83, 1.87], ["Ce", 1.8, -1.15, 1.91], ["O", 2.92, 0.28, 0.39], ["O", 0.29, 0.28, 3.0], ["O", 0.31, 3.08, 0.37], ["O", -2.5, 0.14, -2.43], ["O", 0.17, -2.58, -2.41], ["O", -2.49, -2.57, 0.25], ["O", 0.3, 2.9, -2.42], ["O", 2.95, 0.32, -2.38], ["O", -2.44, 2.89, 0.38]], "+3": [["O", -1.58, 0.09, 0.26], ["O", 0.27, 0.05, -1.58], ["Ce", -1.2, -1.92, -1.09], ["Ce", 1.96, 1.66, -0.93], ["Ce", -0.99, 1.63, 2.01], ["O", 0.43, 2.78, 0.51], ["O", 0.34, -2.86, 0.46], ["Ce", 1.75, -1.49, 1.86], ["O", 2.96, 0.02, 0.46], ["O", 0.35, 0.03, 3.06], ["O", -2.35, -0.16, -2.3], ["O", 0.44, 2.71, -2.29], ["O", -2.37, 2.7, 0.5], ["O", 0.38, -2.81, -2.33], ["O", -2.47, -2.81, 0.46], ["O", 3.06, 0.08, -2.27]], "-1": [["Ce", 1.47, -1.49, 1.47], ["Ce", 1.47, 1.49, -1.47], ["Ce", -1.47, -1.49, -1.47], ["Ce", -1.47, 1.49, 1.47], ["O", 0.0, -2.81, 0.0], ["O", 0.0, 2.81, 0.0], ["O", 2.83, -0.02, 0.01], ["O", -0.01, 0.02, 2.83], ["O", 0.0, 0.02, -2.83], ["O", -2.83, -0.02, -0.01], ["O", 2.74, 2.74, -0.02], ["O", -0.02, -2.74, -2.74], ["O", 0.01, -2.75, 2.74], ["O", 2.75, 0.03, -2.73], ["O", -2.74, 2.75, 0.02], ["O", 2.73, -0.02, 2.76]]}}}, "notes": {"on all the methods": ["Charges from +7 to −1 were calculated, in a supercell of 60 atoms whose images lie 10.2 Å apart. There, at one mean-value k-point, away from Γ, VASP relaxed 112 defect structures with PBEsol, and then, with r²SCAN, the best at each charge that the defect held. A relaxation stops, often at its first step in the second functional, once it is predicted to gain under 4 meV more in the first or 8 meV in the second (16 after its first step), and that gain is counted. One that runs out of steps may have up to 50 meV left. The size correction (after Kumagai and Oba) uses a static permittivity of 28. Of the structures in PBEsol, 60 began from random distortions, at charges of +7, +5, +3, +1 and −1, and five of these came to no usable end. Where PBEsol left other forms near the best there, the lowest few were relaxed in r²SCAN too. Last, 18 in PBEsol began from the best structure of a nearby charge. That stage, with its finds carried to nearby charges, lowered the first supercell's own state by 0.28 eV at +7.", "Only the nearest neighbours are listed, so longer bonds may be left out.", "Every value leaves out spin–orbit coupling, which in r²SCAN narrows the host's gap by 0.07 eV (3%).", "The host was relaxed with its symmetry kept. On a coarser k-mesh that both codes took, VASP's gap with the supercell's PAW files differs from our DFT code's in HSE06 by −0.149 eV (−4.1%), and in DD-RSH-CAM by −0.248 eV (−4.8%). The conduction-band bottom is set by our DFT code's gap, so depths below it from VASP's cells would change by as much against VASP's own.", "DD-RSH-CAM's share of exact exchange comes from the electronic permittivity in r²SCAN, and wasn't made self-consistent. Fitted to the screening in the random-phase approximation on r²SCAN's bands, its inverse range is 1.46 Å⁻¹.", "The search can still miss a lower structure. In 91 settled defects of a random sample, twelve further random starting structures at each charge that they held lowered the least energy at some Fermi level by over 0.1 eV in 11, in r²SCAN's first supercell. The median of those falls was 0.4 eV (17% of the gap), and the largest 1.9 eV. Counting unstable charges too, 27 of 424 states fell by over 0.1 eV. This record's values include no such further random structures.", "At a charge of +7, the stage with random starts replaced the search's earlier state, for a gain of under 0.5 eV. That earlier state didn't go on to any larger supercell or hybrid, where it could be the lower. ", "To scale any error here, 0.1 eV is 2.8% of this crystal's gap in HSE06. The tests and other runs of ours that the methods' notes cite mostly used earlier builds of the programs."], "on r²SCAN": ["Aligned by the mean electrostatic potential, HSE06's valence-band top lies 0.56 eV below r²SCAN's, and its conduction-band bottom 0.91 eV above r²SCAN's, whose gap is 2.16 eV with the supercell's settings. Unless it is said below, a deep level stays put while those edges move, so its depth changes by that edge's shift.", "With r²SCAN, VASP also relaxed the states that are stable or nearly so in a larger supercell, of 117 atoms whose images lie 12.8 Å apart, and corrected them likewise. That changed their energies by +0.15 eV at +7, 0.00 eV at +6, +0.01 eV at +5, −0.01 eV at +4, +0.04 eV at +3, −0.03 eV at +2, −0.03 eV at +1, −0.07 eV at 0 and −0.08 eV at −1. The results include those changes, while the structures are the first cell's. Any other charge takes the change of the nearest one that was repeated. Counting from the valence-band top, the first cell alone gave (+7/+5) unsettled at 2.58 eV; (+5/+3) at 2.80 eV; (+3/−1) at 2.88 eV. A still larger cell might move the formation energy by up to as much again, either way.", "The level (+7/+5) is where those two charges cross, but the charge +6 may be stable between them, since its electron might trap itself in so polar a crystal, and no distortion that would trap it was calculated. The charge of +5 may not be stable at all, since the state at a charge of +6 may lie lower. The level (+5/+3) takes more than one electron at once (negative U), and there the charge +4 lies 0.74 eV higher. The level (+3/−1) takes more than one electron at once (negative U), and there the charge +2 lies 0.58 eV higher, +1 lies 0.06 eV higher and 0 lies 0.51 eV higher with its electron self-trapped (and its self-interaction taken out).", "At a charge of −1, it has 4 Ce at 2.56 Å and 6 O at 2.82 Å, where O had 4 Ce at 2.35 Å and 6 O at 2.72 Å. At a charge of +3, it has 4 O at 1.60 to 2.91 Å and 1 Ce at 2.51 Å, where O had 4 Ce at 2.35 Å and 6 O at 2.72 Å (of which 3 Ce are now 2.73 to 2.96 Å away and 2 O are now 2.99 to 3.08 Å away), and lies 0.6 Å off the site, and 2 O atoms have moved 0.7 to 0.8 Å towards the defect's site. At a charge of +5, it has 3 O at 1.60 Å, where O had 4 Ce at 2.35 Å and 6 O at 2.72 Å (of which 4 Ce are now 2.62 to 2.86 Å away and 3 O are now 2.96 to 3.11 Å away), and lies 0.5 Å off the site, and 3 O atoms have moved 0.8 to 0.9 Å towards the defect's site. At a charge of +7, it has 4 O at 1.54 Å, where O had 4 Ce at 2.35 Å and 6 O at 2.72 Å (of which 4 Ce are now 2.72 to 3.98 Å away and 3 O are now 3.82 to 3.91 Å away), and lies 1.6 Å off the site, and 4 O atoms have moved 0.9 to 1.2 Å towards the defect's site.", "At a charge of +1 it or the atoms near it can rearrange, but the best such structure that was found misses being stable by 0.06 eV where it comes nearest: it has 5 O at 1.65 to 2.86 Å and 2 Ce at 2.55 Å, where O had 4 Ce at 2.35 Å and 6 O at 2.72 Å (of which 2 Ce are now 2.76 Å away and 1 O is now 2.97 Å away), and lies 0.4 Å off the site.", "Much of the conduction-band bottom lies on Ce, whose 4f levels r²SCAN misplaces, so the defect's levels are less sure than usual. At a charge of +7 the correction for the cell's size is 3.4 eV. It takes the charge as a point, and hasn't been tested here at so high a charge, so what rests on that state is less sure than usual. No sure result came of the search for a distortion that traps an electron at a charge of +1, so a lower state at a charge of 0 may have been missed.", "These further numbers aren't settled. By r²SCAN's own states, at +7, +6, +5, +4, +3, +2, +1, 0 and −1, without the trapped one, (+7/+6) lies 0.75 eV inside the conduction band. The distortion that traps the electron costs 0.39 eV, so that its light would peak at 2.90 eV.", "With the Fermi level at the valence-band top, the formation energy is 5.95 eV at a charge of 0. By these runs that charge is never stable.", "O₂ is taken as no richer than at 1000 K and 1 bar, and all else is at 0 K. With the Fermi level less than 1.96 eV above the valence-band top its energy is below zero, so it would form until it had pushed the Fermi level back.", "The size correction reaches 3.4 eV in the first supercell, so the energy at a charge of +7 and +5 is less sure. HSE06 often makes so wide a gap too narrow, by a few tenths of an eV or, in the widest, by over 2 eV, so levels may lie further from one edge or both than is given, and one just inside the true gap may be missed. The edges' error also passes into the formation energies of charged states, and of those with a shallow or localised carrier.", "The chemical potentials rest on energies at 0 K in r²SCAN, by our DFT code, of the elements, the host and any competing phases, each relaxed within its symmetry and searched for lower magnetic states in small cells. Those phases were picked from lists of known and predicted crystals by earlier calculations and learned potentials' estimates, so one may have been missed. Unmeasured cells that seem to be only the host with a little of the guest weren't counted."], "on HSE06": ["Our DFT code then relaxed the perfect cell and ten of the defect's structures in HSE06, on the same lattice. The perfect cell's atoms hardly moved. The valence-band top is the perfect cell's highest level, moved by HSE06's step from its k-point to the true top, and the gap of 3.6 eV is HSE06's by our DFT code.", "At each structure's end our DFT code searched for a lower electronic state, with the net spin free. The atoms were held in that search, so it can miss a state that is lower only once they have moved. For the states that count it found none more than 0.03 eV lower.", "With r²SCAN, VASP also relaxed the states that are stable or nearly so in a larger supercell, of 117 atoms whose images lie 12.8 Å apart, and corrected them likewise. That changed their energies by +0.15 eV at +7, 0.00 eV at +6, +0.01 eV at +5, −0.01 eV at +4, +0.04 eV at +3, −0.03 eV at +2, −0.03 eV at +1, −0.07 eV at 0 and −0.08 eV at −1. HSE06 wasn't run in that cell, and its energies at those charges are given the same changes. Any other charge takes the change of the nearest one that was repeated.", "As the Fermi level rises through the gap, the defect's charge seems to go from +7 to +5, then −1. (+7/+5) isn't settled: at a charge of +6, its electron might trap itself in so polar a crystal, and no distortion that would trap it was calculated. Whatever that state's energy, the charges +7 and +5 cross 2.88 eV above the valence-band top and 0.75 eV below the conduction-band bottom. The charge of +5 may not be stable at all, since the state at a charge of +6 may lie lower. (+5/−1) isn't settled: at a charge of +4, its electron might trap itself in so polar a crystal, and no distortion that would trap it was calculated. Whatever that state's energy, the charges +5 and +3 cross 3.24 eV above the valence-band top and 0.39 eV below the conduction-band bottom. The charge of −1 may not be stable at all, since the state at a charge of +2 may lie lower.", "Counting from the valence-band top, the study from r²SCAN's energies, in the same gap, has (+7/+5) unsettled at 2.51 eV; (+5/+3) at 2.81 eV; (+3/−1) at 2.85 eV.", "At a charge of −1, it has 4 Ce at 2.56 Å and 6 O at 2.84 to 2.88 Å, where O had 4 Ce at 2.35 Å and 6 O at 2.72 Å. At a charge of +7, it has 4 O at 1.54 Å, where O had 4 Ce at 2.35 Å and 6 O at 2.72 Å (of which 4 Ce are now 2.73 to 4.01 Å away and 3 O are now 3.83 to 3.91 Å away), and lies 1.6 Å off the site, and 4 O atoms have moved 0.9 to 1.2 Å towards the defect's site.", "At a charge of +3 it can rearrange, but the best such structure that was found misses being stable by 0.21 eV where it comes nearest: it has 3 O at 1.62 to 2.87 Å and 1 Ce at 2.51 Å, where O had 4 Ce at 2.35 Å and 6 O at 2.72 Å (of which 3 Ce are now 2.72 to 2.92 Å away and 3 O are now 2.93 to 3.05 Å away), and lies 0.5 Å off the site, and 2 O atoms have moved 0.7 to 0.8 Å towards the defect's site.", "The defect's own relaxation in HSE06 gained 0.09 eV at +7, 0.09 eV at +6, 0.07 eV at +5, 0.06 eV at +4, 0.07 eV at +3, 0.06 eV at +2, 0.07 eV at +1, 0.15 eV at 0 and 0.05 eV at −1.", "The following capture's numbers are only for information, and aren't settled, since one of its two states isn't counted as stable. Of that relaxation, 0.22 eV is the correction for the cell's size, mostly for the ions' polarisation beyond it. The motion and its forces are only those within the cell. By the forces that set off that motion, the phonons' mean energy is 28 meV, and so the Huang–Rhys factor is 44. That makes the band 0.44 eV wide at half its height in the cold, and 0.63 eV at 300 K. The two states' parabolas cross 0.62 eV up, which is the classical barrier to capture without light. Any error in HSE06's gap passes into these energies. That isn't among the levels above, since the state at a charge of 0 misses being stable by 0.12 eV where it comes nearest. In that state, with one unpaired electron and 92% of the atoms' spin on one Ce, it has 6 O at 1.67 to 2.90 Å, where O had 4 Ce at 2.35 Å and 6 O at 2.72 Å (of which 4 Ce are now 2.56 to 2.72 Å away), and lies 0.3 Å off the site, and one O atom has moved 0.7 Å towards the defect's site.", "Much of the conduction-band bottom lies on Ce, whose 4f levels r²SCAN misplaces, so the defect's levels are less sure than usual. At a charge of +7 the correction for the cell's size is 2.0 eV. It takes the charge as a point, and hasn't been tested here at so high a charge, so what rests on that state is less sure than usual. No sure result came of the search for a distortion that traps an electron at a charge of +1, so a lower state at a charge of 0 may have been missed.", "These further numbers aren't settled. By HSE06's own states, at +7, +6, +5, +4, +3, +2, +1, 0 and −1, (+5/−1) lies 0.49 eV below the conduction-band bottom, (+3/+2) lies 0.10 eV inside the conduction band, (+5/+4) lies 0.56 eV inside the conduction band and (+7/+6) lies 1.41 eV inside the conduction band.", "HSE06 often makes so wide a gap too narrow, by a few tenths of an eV or, in the widest, by over 2 eV, so levels may lie further from one edge or both than is given, and one just inside the true gap may be missed."], "on DD-RSH-CAM": ["Our DFT code then relaxed the perfect cell and ten of the defect's structures in DD-RSH-CAM, on the same lattice. The perfect cell's atoms hardly moved. The valence-band top is the perfect cell's highest level, moved by DD-RSH-CAM's step from its k-point to the true top, and the gap of 5.1 eV is DD-RSH-CAM's by our DFT code. DD-RSH-CAM's share of exact exchange falls from 100% at short range to 15% at long range, which is the inverse of the crystal's electronic permittivity, and is half way between at 0.3 Å. Where a band edge is made of f levels, DD-RSH-CAM's gap can be far too wide. In our tests of CeO₂ and ThO₂, whose f shells are empty, it is 5.0 and 7.3 eV, where HSE06 gives 3.6 and 6.1.", "At each structure's end our DFT code searched for a lower electronic state, with the net spin free. The atoms were held in that search, so it can miss a state that is lower only once they have moved. For the states that count it found none more than 0.03 eV lower.", "With r²SCAN, VASP also relaxed the states that are stable or nearly so in a larger supercell, of 117 atoms whose images lie 12.8 Å apart, and corrected them likewise. That changed their energies by +0.15 eV at +7, 0.00 eV at +6, +0.01 eV at +5, −0.01 eV at +4, +0.04 eV at +3, −0.03 eV at +2, −0.03 eV at +1, −0.07 eV at 0 and −0.08 eV at −1. DD-RSH-CAM wasn't run in that cell, and its energies at those charges are given the same changes. Any other charge takes the change of the nearest one that was repeated.", "As the Fermi level rises through the gap, the defect's charge seems to go from +7 to +5, then −1. (+7/+5) isn't settled: at a charge of +6, its electron might trap itself in so polar a crystal, and no distortion that would trap it was calculated. Whatever that state's energy, the charges +7 and +5 cross 3.33 eV above the valence-band top and 1.80 eV below the conduction-band bottom. The charge of +5 may not be stable at all, since the state at a charge of +6 may lie lower. (+5/−1) lies 3.60 eV above the valence-band top and 1.54 eV below the conduction-band bottom. It takes more than one electron at once (negative U), and there the charge +4 lies 1.19 eV higher, +3 lies 0.40 eV higher, +2 lies 0.95 eV higher, +1 lies 0.40 eV higher and 0 lies 0.26 eV higher.", "Counting from the valence-band top, the study from r²SCAN's energies, in HSE06's gap of 3.6 eV, has (+7/+5) unsettled at 2.51 eV; (+5/+3) at 2.81 eV; (+3/−1) at 2.85 eV. That puts (+5/+3) 0.81 eV and (+3/−1) 0.78 eV below HSE06's conduction-band bottom.", "At a charge of −1, it has 4 Ce at 2.56 Å and 6 O at 2.87 to 2.91 Å, where O had 4 Ce at 2.35 Å and 6 O at 2.72 Å.", "At a charge of +1 it can rearrange, but the best such structure that was found misses being stable by 0.40 eV where it comes nearest: it has 5 O at 1.69 to 2.90 Å, where O had 4 Ce at 2.35 Å and 6 O at 2.72 Å (of which 4 Ce are now 2.56 to 2.71 Å away and 1 O is now 2.93 Å away), and lies 0.3 Å off the site, and one O atom has moved 0.7 Å towards the defect's site.", "The defect's own relaxation in DD-RSH-CAM gained 0.22 eV at +7, 0.22 eV at +6, 0.19 eV at +5, 0.15 eV at +4, 0.16 eV at +3, 0.15 eV at +2, 0.19 eV at +1, 0.34 eV at 0 and 0.18 eV at −1.", "The following capture's numbers are only for information, and aren't settled, since one of its two states isn't counted as stable. The atoms then move, by 6.9 amu^½ Å in mass-weighted distance, and give 1.20 eV to phonons, so the emission peaks at 2.14 eV. Of that relaxation, 0.24 eV is the correction for the cell's size, mostly for the ions' polarisation beyond it. The motion and its forces are only those within the cell. By the forces that set off that motion, the phonons' mean energy is 34 meV, and so the Huang–Rhys factor is 35. That makes the band 0.48 eV wide at half its height in the cold, and 0.63 eV at 300 K. The two states' parabolas cross 0.95 eV up, which is the classical barrier to capture without light. Any error in DD-RSH-CAM's gap passes into these energies. That isn't among the levels above, since the state at a charge of 0 misses being stable by 0.26 eV where it comes nearest. In that state, with one unpaired electron and 98% of the atoms' spin on one Ce, it has 5 O at 1.69 to 2.90 Å, where O had 4 Ce at 2.35 Å and 6 O at 2.72 Å (of which 4 Ce are now 2.57 to 2.71 Å away and 1 O is now 2.94 Å away), and lies 0.3 Å off the site, and one O atom has moved 0.8 Å towards the defect's site.", "Much of the conduction-band bottom lies on Ce, whose 4f levels r²SCAN misplaces, so the defect's levels are less sure than usual. At a charge of +7 the correction for the cell's size is 2.1 eV. It takes the charge as a point, and hasn't been tested here at so high a charge, so what rests on that state is less sure than usual. No sure result came of the search for a distortion that traps an electron at a charge of +1, so a lower state at a charge of 0 may have been missed.", "These further numbers aren't settled. By DD-RSH-CAM's own states, at +7, +6, +5, +4, +3, +2, +1, 0 and −1, (+7/+6) lies 0.47 eV inside the conduction band."]}, "run_times": ["HSE06 single point, with a search for lower states, in our DFT code, 2 runs (60 atoms): 368 to 4,585 s each on 8 vCPUs (AMD EPYC, Intel Xeon).", "HSE06 relaxation, with a search for lower states, in our DFT code, 11 runs (60 atoms): 157 to 9,646 s each on 8 vCPUs (AMD EPYC, Intel Xeon).", "HSE06 band edges of the host in our DFT code (3 atoms): 9 s on 16 vCPUs (AMD EPYC).", "DD-RSH-CAM single point, with a search for lower states, in our DFT code, 2 runs (60 atoms): 804 to 4,504 s each on 8 vCPUs (AMD EPYC, Intel Xeon).", "DD-RSH-CAM relaxation, with a search for lower states, in our DFT code, 12 runs (60 atoms): 226 to 25,487 s each on 8 vCPUs (AMD EPYC, Intel Xeon).", "DD-RSH-CAM band edges of the host in our DFT code (3 atoms): 10 s on 16 vCPUs (AMD EPYC).", "HSE06 single point of a reference in our DFT code, 2 runs (2 to 4 atoms): 10 to 20 s each on 8 vCPUs (AMD EPYC).", "r²SCAN single point, with a search for lower states, in our DFT code, 5 runs (60 atoms): 41 to 295 s each on 8 vCPUs (AMD EPYC, Intel Xeon).", "r²SCAN single point of a reference in our DFT code, 2 runs (2 to 4 atoms): 3 to 9 s each on 8 vCPUs (AMD EPYC)."]}